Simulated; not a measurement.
{"series": "HfO2 with 2n Fe on cation sites and n anion vacancies, in a cell of 32 formula units, stress-free", "what_changes": "the number n", "about": "These values are gathered from the members' own records, and the series may have further members that aren't given here. A pair of members is compared in the methods that have both. The methods disagree on it if two put it in opposite orders, each by more than any stated margin, and it's otherwise too close to tell if one is within that margin. Signs are counted likewise. A percentage is null where the mean size is within the margin. Agreement between methods doesn't show that they're right.", "quantities": [{"quantity": "the monoclinic (P2₁/c) phase's energy over the polar phase's, in meV per formula unit", "methods_and_checks": ["DFT, from structures that the learned potential PET-MAD proposed. Each semilocal functional has its own relaxations, and any other method is a single point on those of r²SCAN+rVV10. The nearest checks against measurements follow, for r²SCAN+rVV10. The tetragonal phase's energy over the monoclinic's at 0 K, against the heats of that change in hot HfO2 and ZrO2: 28% too high on 2 values (mark 30%); the change is 98% off. This missed our marks. Whether the dopants with which one lab found a high remanent polarisation (Y, La, Sr, Ba, Nd, Sm and Er) favour polar over monoclinic HfO2, at 6.25%, more than those with a low one (Al, Ga, In, Mg, Co and Ni): 42 of 42 pairs go the right way. This met our marks. The order within either group wasn't tested. Which way HfO2's phases move with more Y, Sr, Ba, Mg or Ce, against experiment: 5 of 6 go the right way. This met our marks. The wrong one is Mg's."], "members": [{"member": "n = 0 (Hf32O64)", "r²SCAN+rVV10": -44.2, "r²SCAN": -61.7, "PBEsol": -60.8, "LDA": -49.6, "HSE06": -69.3, "RPA@r²SCAN": -45.1}, {"member": "n = 1 (Hf30Fe2O63)", "r²SCAN+rVV10": -49.0, "r²SCAN": -65.3, "PBEsol": -63.4, "LDA": -53.0, "HSE06": -74.0}, {"member": "n = 2 (Hf28Fe4O62)", "r²SCAN": -58.1, "PBEsol": -57.1, "HSE06": -67.5}, {"member": "n = 3 (Hf26Fe6O61)", "r²SCAN": -70.1, "PBEsol": -67.7, "LDA": -57.7, "HSE06": -81.9}]}, {"quantity": "the tetragonal (P4₂/nmc) phase's energy over the polar phase's, in meV per formula unit", "methods_and_checks": ["DFT, from structures that the learned potential PET-MAD proposed. Each semilocal functional has its own relaxations, and any other method is a single point on those of r²SCAN+rVV10. The nearest checks against measurements follow, for r²SCAN+rVV10. The tetragonal phase's energy over the monoclinic's at 0 K, against the heats of that change in hot HfO2 and ZrO2: 28% too high on 2 values (mark 30%); the change is 98% off. This missed our marks. Whether the dopants with which one lab found a high remanent polarisation (Y, La, Sr, Ba, Nd, Sm and Er) favour polar over monoclinic HfO2, at 6.25%, more than those with a low one (Al, Ga, In, Mg, Co and Ni): 42 of 42 pairs go the right way. This met our marks. The order within either group wasn't tested. Which way HfO2's phases move with more Y, Sr, Ba, Mg or Ce, against experiment: 5 of 6 go the right way. This met our marks. The wrong one is Mg's."], "members": [{"member": "n = 0 (Hf32O64)", "r²SCAN+rVV10": 81.3, "r²SCAN": 82.7, "PBEsol": 75.3, "LDA": 68.3, "HSE06": 77.2, "RPA@r²SCAN": 74.4}, {"member": "n = 1 (Hf30Fe2O63)", "note": "Its own record lists a doubt. The cell that is listed as tetragonal is so only on average. It has distorted with the cell's own period, and only 38% of the Hf and Zr that could have eight bonds keep them. An undistorted tetragonal phase would lie higher.", "r²SCAN+rVV10": 32.9, "r²SCAN": 31.4, "PBEsol": 25.3, "LDA": 23.0, "HSE06": 26.1}, {"member": "n = 2 (Hf28Fe4O62)", "note": "Its own record lists a doubt. The cell that is listed as tetragonal is so only on average. It has distorted with the cell's own period, and only 33% of the Hf and Zr that could have eight bonds keep them. An undistorted tetragonal phase would lie higher.", "r²SCAN": -12.5, "PBEsol": -18.8, "HSE06": -11.6}, {"member": "n = 3 (Hf26Fe6O61)", "note": "Its own record lists a doubt. The cell that is listed as tetragonal is so only on average. It has distorted with the cell's own period, and only 49% of the Hf and Zr that could have eight bonds keep them. An undistorted tetragonal phase would lie higher.", "r²SCAN": -17.7, "PBEsol": -20.1, "LDA": -26.8, "HSE06": -20.1}]}, {"quantity": "the polar phase's gap, in eV", "methods_and_checks": ["DFT, from structures that the learned potential PET-MAD proposed. Each semilocal functional has its own relaxations, and any other method is a single point on those of r²SCAN+rVV10. The gap counts a defect's level. The nearest checks against measurements follow. The HSE06 gap, against a film of Hf0.5Zr0.5O2: 6% too high on 1 value (mark 10%). This met our marks."], "members": [{"member": "n = 0 (Hf32O64)", "r²SCAN+rVV10": 4.98, "r²SCAN": 4.98, "PBEsol": 4.38, "LDA": 4.37, "HSE06": 6.14, "G₀W₀@r²SCAN": 6.47}, {"member": "n = 1 (Hf30Fe2O63)", "r²SCAN+rVV10": 1.91, "r²SCAN": 1.9, "PBEsol": 0.92, "LDA": 0.68, "HSE06": 3.71}, {"member": "n = 2 (Hf28Fe4O62)", "r²SCAN+rVV10": 1.58, "r²SCAN": 1.63, "PBEsol": 0.54, "LDA": 0.21, "HSE06": 3.55}, {"member": "n = 3 (Hf26Fe6O61)", "r²SCAN+rVV10": 1.55, "r²SCAN": 1.57, "PBEsol": 0.55, "LDA": 0.29, "HSE06": 3.35}], "agreement": {"margin": 0.03, "all methods": {"on_each_member's_sign": {"agree": 4, "disagree": 0}, "on_each_pair's_order": {"agree": 5, "disagree": 1}}, "r²SCAN against r²SCAN+rVV10": {"on_each_member's_sign": {"agree": 4, "disagree": 0}, "on_each_pair's_order": {"agree": 5, "disagree": 0, "too_close_to_tell": 1}, "mean_difference": 0.015, "mean_absolute_difference_as_percent_of_the_mean_size": 0.8, "mean_absolute_difference_in_changes_between_members_as_percent_of_their_mean_size": 1.9}, "PBEsol against r²SCAN+rVV10": {"on_each_member's_sign": {"agree": 4, "disagree": 0}, "on_each_pair's_order": {"agree": 5, "disagree": 0, "too_close_to_tell": 1}, "mean_difference": -0.908, "mean_absolute_difference_as_percent_of_the_mean_size": 36.2, "mean_absolute_difference_in_changes_between_members_as_percent_of_their_mean_size": 12.5}, "LDA against r²SCAN+rVV10": {"on_each_member's_sign": {"agree": 4, "disagree": 0}, "on_each_pair's_order": {"agree": 5, "disagree": 0, "too_close_to_tell": 1}, "mean_difference": -1.12, "mean_absolute_difference_as_percent_of_the_mean_size": 44.6, "mean_absolute_difference_in_changes_between_members_as_percent_of_their_mean_size": 21.8}, "HSE06 against r²SCAN+rVV10": {"on_each_member's_sign": {"agree": 4, "disagree": 0}, "on_each_pair's_order": {"agree": 5, "disagree": 0, "too_close_to_tell": 1}, "mean_difference": 1.68, "mean_absolute_difference_as_percent_of_the_mean_size": 67.2, "mean_absolute_difference_in_changes_between_members_as_percent_of_their_mean_size": 22.9}}}, {"quantity": "the barrier to uniform reversal by the tetragonal structure, in meV per formula unit", "methods_and_checks": ["DFT, from structures that the learned potential PET-MAD proposed. Each semilocal functional has its own relaxations, and any other method is a single point on those of r²SCAN+rVV10. A barrier is its top over the starting state, so it leaves out the larger climb from any lower structure on the way. Barriers have no measured values. The nearest checks against measurements follow, for r²SCAN+rVV10. The steepest slope of a uniform reversal's energy against its polarisation, on the route where it's least, against the coercive fields along c of (111) HfO2 films with Ce, Y or Zr: 7.7 times as large on 5 values (mark 50%). This missed our marks. Films switch by nuclei and moving walls."], "members": [{"member": "n = 0 (Hf32O64)", "r²SCAN+rVV10": 85.6, "r²SCAN": 84.6, "PBEsol": 79.8, "LDA": 78.9, "HSE06": 80.2, "RPA@r²SCAN": 83.9}, {"member": "n = 1 (Hf30Fe2O63)", "r²SCAN+rVV10": 61.1, "r²SCAN": 60.1, "PBEsol": 56.4, "LDA": 54.5, "HSE06": 56.5}, {"member": "n = 2 (Hf28Fe4O62)", "r²SCAN+rVV10": 88.0, "r²SCAN": 83.2, "PBEsol": 81.3, "LDA": 81.9, "HSE06": 86.3}, {"member": "n = 3 (Hf26Fe6O61)", "note": "No value, as the reversed state relaxed to a structure nearer to the tetragonal phase."}], "agreement": {"margin": 2.0, "all methods": {"on_each_member's_sign": {"agree": 3, "disagree": 0}, "on_each_pair's_order": {"agree": 2, "disagree": 0, "too_close_to_tell": 1}}, "r²SCAN against r²SCAN+rVV10": {"on_each_member's_sign": {"agree": 3, "disagree": 0}, "on_each_pair's_order": {"agree": 2, "disagree": 0, "too_close_to_tell": 1}, "mean_difference": -2.27, "mean_absolute_difference_as_percent_of_the_mean_size": 2.9, "mean_absolute_difference_in_changes_between_members_as_percent_of_their_mean_size": 14.1}, "PBEsol against r²SCAN+rVV10": {"on_each_member's_sign": {"agree": 3, "disagree": 0}, "on_each_pair's_order": {"agree": 2, "disagree": 0, "too_close_to_tell": 1}, "mean_difference": -5.73, "mean_absolute_difference_as_percent_of_the_mean_size": 7.3, "mean_absolute_difference_in_changes_between_members_as_percent_of_their_mean_size": 7.4}, "LDA against r²SCAN+rVV10": {"on_each_member's_sign": {"agree": 3, "disagree": 0}, "on_each_pair's_order": {"agree": 3, "disagree": 0}, "mean_difference": -6.47, "mean_absolute_difference_as_percent_of_the_mean_size": 8.3, "mean_absolute_difference_in_changes_between_members_as_percent_of_their_mean_size": 2.2}, "HSE06 against r²SCAN+rVV10": {"on_each_member's_sign": {"agree": 3, "disagree": 0}, "on_each_pair's_order": {"agree": 3, "disagree": 0}, "mean_difference": -3.9, "mean_absolute_difference_as_percent_of_the_mean_size": 5.0, "mean_absolute_difference_in_changes_between_members_as_percent_of_their_mean_size": 13.8}}}, {"quantity": "the barrier to uniform reversal across the cation planes, in meV per formula unit", "methods_and_checks": ["DFT, from structures that the learned potential PET-MAD proposed. Each semilocal functional has its own relaxations, and any other method is a single point on those of r²SCAN+rVV10. A barrier is its top over the starting state, so it leaves out the larger climb from any lower structure on the way. Barriers have no measured values. The nearest checks against measurements follow, for r²SCAN+rVV10. The steepest slope of a uniform reversal's energy against its polarisation, on the route where it's least, against the coercive fields along c of (111) HfO2 films with Ce, Y or Zr: 7.7 times as large on 5 values (mark 50%). This missed our marks. Films switch by nuclei and moving walls."], "members": [{"member": "n = 0 (Hf32O64)", "r²SCAN+rVV10": 167.7, "r²SCAN": 182.0, "PBEsol": 170.5, "LDA": 166.2, "HSE06": 200.1, "RPA@r²SCAN": 180.2}, {"member": "n = 1 (Hf30Fe2O63)", "r²SCAN+rVV10": 151.2, "r²SCAN": 163.0, "PBEsol": 150.6, "LDA": 147.1, "HSE06": 178.5}, {"member": "n = 2 (Hf28Fe4O62)", "note": "Its own record lists a doubt. On the route across the cation planes, in r²SCAN+rVV10, r²SCAN, PBEsol and LDA, an atom ends on another site than its own, as when it fills a vacancy. That hop is part of the route's energies and of the charge that it moves.", "r²SCAN+rVV10": 141.5, "r²SCAN": 152.2, "PBEsol": 134.3, "LDA": 130.7, "HSE06": 166.4}, {"member": "n = 3 (Hf26Fe6O61)", "note": "Its own record lists a doubt. In images of the route across the cation planes, the DFT code warned of lower_energy_magnetic_state.", "r²SCAN+rVV10": 165.7, "r²SCAN": 177.3, "PBEsol": 159.1, "LDA": 153.0, "HSE06": 191.1}], "agreement": {"margin": 2.0, "all methods": {"on_each_member's_sign": {"agree": 4, "disagree": 0}, "on_each_pair's_order": {"agree": 5, "disagree": 0, "too_close_to_tell": 1}}, "r²SCAN against r²SCAN+rVV10": {"on_each_member's_sign": {"agree": 4, "disagree": 0}, "on_each_pair's_order": {"agree": 5, "disagree": 0, "too_close_to_tell": 1}, "mean_difference": 12.1, "mean_absolute_difference_as_percent_of_the_mean_size": 7.7, "mean_absolute_difference_in_changes_between_members_as_percent_of_their_mean_size": 11.8}, "PBEsol against r²SCAN+rVV10": {"on_each_member's_sign": {"agree": 4, "disagree": 0}, "on_each_pair's_order": {"agree": 5, "disagree": 0, "too_close_to_tell": 1}, "mean_difference": -2.9, "mean_absolute_difference_as_percent_of_the_mean_size": 2.7, "mean_absolute_difference_in_changes_between_members_as_percent_of_their_mean_size": 38.7}, "LDA against r²SCAN+rVV10": {"on_each_member's_sign": {"agree": 4, "disagree": 0}, "on_each_pair's_order": {"agree": 5, "disagree": 0, "too_close_to_tell": 1}, "mean_difference": -7.27, "mean_absolute_difference_as_percent_of_the_mean_size": 4.6, "mean_absolute_difference_in_changes_between_members_as_percent_of_their_mean_size": 43.3}, "HSE06 against r²SCAN+rVV10": {"on_each_member's_sign": {"agree": 4, "disagree": 0}, "on_each_pair's_order": {"agree": 5, "disagree": 0, "too_close_to_tell": 1}, "mean_difference": 27.5, "mean_absolute_difference_as_percent_of_the_mean_size": 17.6, "mean_absolute_difference_in_changes_between_members_as_percent_of_their_mean_size": 26.2}}}, {"quantity": "the barrier on the lowest free path found, in meV per formula unit", "methods_and_checks": ["DFT, from structures that the learned potential PET-MAD proposed. Each semilocal functional has its own relaxations, and any other method is a single point on those of r²SCAN+rVV10. A barrier is its top over the starting state, so it leaves out the larger climb from any lower structure on the way. On a free path the rows of atoms needn't reverse in step, so its barrier depends on the cell's size. The main method is r²SCAN+rVV10. The other methods have only the saddle that is highest in the main one. Barriers have no measured values. The nearest checks against measurements follow, for r²SCAN+rVV10. The steepest slope of a uniform reversal's energy against its polarisation, on the route where it's least, against the coercive fields along c of (111) HfO2 films with Ce, Y or Zr: 7.7 times as large on 5 values (mark 50%). This missed our marks. Films switch by nuclei and moving walls."], "members": [{"member": "n = 0 (Hf32O64)", "r²SCAN+rVV10": 60.9, "r²SCAN": 65.4, "PBEsol": 60.0, "LDA": 59.7}, {"member": "n = 1 (Hf30Fe2O63)", "r²SCAN+rVV10": 45.5, "r²SCAN": 50.8, "PBEsol": 43.7, "LDA": 41.1}, {"member": "n = 2 (Hf28Fe4O62)", "note": "Its own record lists a doubt. r²SCAN+rVV10 found no saddle near the free path's top, which was only relaxed across PET-MAD's path, and wasn't relaxed in other functionals.", "r²SCAN+rVV10": 68.2, "HSE06": 63.9}, {"member": "n = 3 (Hf26Fe6O61)", "note": "No value, for a reason that its own record gives."}]}, {"quantity": "the polarisation that reverses by the tetragonal structure, in μC/cm²", "methods_and_checks": ["DFT, from structures that the learned potential PET-MAD proposed. Each semilocal functional has its own relaxations, and any other method is a single point on those of r²SCAN+rVV10. The nearest checks against measurements follow, for r²SCAN+rVV10. The polarisation by the tetragonal route, against spontaneous ones inferred from Y-doped HfO2 films: 12% off on 3 values (mark 20%). This met our marks. That polarisation, against √3 times the remanent one of (111) HfO2 films with Ce, Y or Zr: 2.1 times as large on 5 values (mark 20%); the changes are 46% off; 2 of 2 go the right way. This missed our marks. A remanent value counts only the part of a film that is polar and switches."], "members": [{"member": "n = 0 (Hf32O64)", "r²SCAN+rVV10": 53.9, "r²SCAN": 52.2, "PBEsol": 54.4, "LDA": 56.9}, {"member": "n = 1 (Hf30Fe2O63)", "r²SCAN+rVV10": 50.1, "r²SCAN": 47.8, "PBEsol": 50.4, "LDA": 53.2}, {"member": "n = 2 (Hf28Fe4O62)", "r²SCAN+rVV10": 43.8, "r²SCAN": 40.1, "PBEsol": 43.8, "LDA": 46.8}, {"member": "n = 3 (Hf26Fe6O61)", "note": "No value, as the reversed state relaxed to a structure nearer to the tetragonal phase."}], "agreement": {"margin": 0.3, "all methods": {"on_each_member's_sign": {"agree": 3, "disagree": 0}, "on_each_pair's_order": {"agree": 3, "disagree": 0}}, "r²SCAN against r²SCAN+rVV10": {"on_each_member's_sign": {"agree": 3, "disagree": 0}, "on_each_pair's_order": {"agree": 3, "disagree": 0}, "mean_difference": -2.57, "mean_absolute_difference_as_percent_of_the_mean_size": 5.2, "mean_absolute_difference_in_changes_between_members_as_percent_of_their_mean_size": 19.8}, "PBEsol against r²SCAN+rVV10": {"on_each_member's_sign": {"agree": 3, "disagree": 0}, "on_each_pair's_order": {"agree": 3, "disagree": 0}, "mean_difference": 0.267, "mean_absolute_difference_as_percent_of_the_mean_size": 0.5, "mean_absolute_difference_in_changes_between_members_as_percent_of_their_mean_size": 5.0}, "LDA against r²SCAN+rVV10": {"on_each_member's_sign": {"agree": 3, "disagree": 0}, "on_each_pair's_order": {"agree": 3, "disagree": 0}, "mean_difference": 3.03, "mean_absolute_difference_as_percent_of_the_mean_size": 6.2, "mean_absolute_difference_in_changes_between_members_as_percent_of_their_mean_size": 1.0}}}, {"quantity": "the polarisation that reverses across the cation planes, in μC/cm²", "methods_and_checks": ["DFT, from structures that the learned potential PET-MAD proposed. Each semilocal functional has its own relaxations, and any other method is a single point on those of r²SCAN+rVV10. The nearest checks against measurements follow, for r²SCAN+rVV10. The polarisation by the tetragonal route, against spontaneous ones inferred from Y-doped HfO2 films: 12% off on 3 values (mark 20%). This met our marks. That polarisation, against √3 times the remanent one of (111) HfO2 films with Ce, Y or Zr: 2.1 times as large on 5 values (mark 20%); the changes are 46% off; 2 of 2 go the right way. This missed our marks. A remanent value counts only the part of a film that is polar and switches."], "members": [{"member": "n = 0 (Hf32O64)", "r²SCAN+rVV10": 68.2, "r²SCAN": 69.3, "PBEsol": 67.7, "LDA": 67.4}, {"member": "n = 1 (Hf30Fe2O63)", "r²SCAN+rVV10": 68.6, "r²SCAN": 70.4, "PBEsol": 68.4, "LDA": 67.6}, {"member": "n = 2 (Hf28Fe4O62)", "note": "Its own record lists a doubt. On the route across the cation planes, in r²SCAN+rVV10, r²SCAN, PBEsol and LDA, an atom ends on another site than its own, as when it fills a vacancy. That hop is part of the route's energies and of the charge that it moves.", "r²SCAN+rVV10": 72.8, "r²SCAN": 74.0, "PBEsol": 72.3}, {"member": "n = 3 (Hf26Fe6O61)", "note": "Its own record lists a doubt. In images of the route across the cation planes, the DFT code warned of lower_energy_magnetic_state.", "r²SCAN+rVV10": 74.5, "r²SCAN": 75.9, "PBEsol": 74.5}], "agreement": {"margin": 0.3, "all methods": {"on_each_member's_sign": {"agree": 4, "disagree": 0}, "on_each_pair's_order": {"agree": 5, "disagree": 0, "too_close_to_tell": 1}}, "r²SCAN against r²SCAN+rVV10": {"on_each_member's_sign": {"agree": 4, "disagree": 0}, "on_each_pair's_order": {"agree": 6, "disagree": 0}, "mean_difference": 1.38, "mean_absolute_difference_as_percent_of_the_mean_size": 1.9, "mean_absolute_difference_in_changes_between_members_as_percent_of_their_mean_size": 10.0}, "PBEsol against r²SCAN+rVV10": {"on_each_member's_sign": {"agree": 4, "disagree": 0}, "on_each_pair's_order": {"agree": 6, "disagree": 0}, "mean_difference": -0.3, "mean_absolute_difference_as_percent_of_the_mean_size": 0.4, "mean_absolute_difference_in_changes_between_members_as_percent_of_their_mean_size": 7.8}, "LDA against r²SCAN+rVV10": {"on_each_member's_sign": {"agree": 2, "disagree": 0}, "on_each_pair's_order": {"agree": 0, "disagree": 0, "too_close_to_tell": 1}, "mean_difference": -0.9, "mean_absolute_difference_as_percent_of_the_mean_size": 1.3, "mean_absolute_difference_in_changes_between_members_as_percent_of_their_mean_size": 50.0}}}]}